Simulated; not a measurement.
{"formula": "Zr2I3Br3", "space_group": "P-62m", "property": "band gap", "method": {"name": "HSE06, without phonons or spin–orbit coupling, but for the values that name the coupling", "program": "dft", "known_error": "In our tests on 27 semiconductors to which it gave under 1 eV, HSE06 missed the measured gap by 0.2 eV on average."}, "notes": ["The change that spin–orbit coupling makes to the gap is from HSE06 made self-consistent with it."], "structure": {"cell": {"a": 7.131, "c": 6.423}, "sites": [["Zr", "2e", 0, 0, 0.2672], ["I", "3f", 0.3327, 0, 0], ["Br", "3g", 0.6873, 0, 0.5]], "relaxed_in": "r²SCAN+rVV10", "starting_structure": "a calculated one from the Open Quantum Materials Database"}, "values": {"band_gap_eV": 0.85, "gap_type": "indirect", "valence_top_at": "H", "conduction_bottom_at": "M", "least_direct_gap_eV": 1.1, "least_direct_gap_at": "L", "band_gap_with_spin_orbit_eV": 0.84, "least_direct_gap_with_spin_orbit_eV": 1.08}, "ground_state": {"method": "r²SCAN+rVV10", "program": "dft", "energy_above_hull_meV_per_atom": 9, "band_gap_eV": 0.29, "band_gap_with_spin_orbit_eV": 0.28, "magnetic_order": "none"}, "notes_on_the_results": {"notes": ["The coupling changes the ground state's gap by at most a third, and on average narrows its direct gaps by under a third of the least one, so the bands are taken not to be inverted by it."]}, "run_times": {"this_property": ["HSE06 single point with band energies, 2 runs (8 atoms): 15 s (36 k-points, bands at 2 k-points) and 25 s (80 k-points, bands at 4 k-points) on 16 vCPUs (AMD EPYC).", "HSE06+SOC single point with band energies (8 atoms, 36 k-points, bands at 2 k-points): 2.0 min on 16 vCPUs (AMD EPYC).", "Together these used 43 vCPU-minutes."]}}